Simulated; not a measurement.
{"formula": "Nb2NiRh2", "space_group": "C2/m", "property": "electric field gradients and quadrupole couplings", "method": {"name": "r²SCAN", "program": "our DFT code", "known_error": "In our tests on 74 crystals, 83 quadrupole couplings of various elements lay typically 10% from the measured ones, and within 25% four times in five, though small ones can be far off."}, "notes": ["The gradients are for atoms at rest. Vzz is the tensor's principal value of largest size. A coupling is the size of eQVzz/h, for the isotope's tabulated quadrupole moment Q (Stone, IAEA, INDC(NDS)-0833, 2021).", "The gradient at Ni is less sure than the known error says. In our repeats of gradients over 0.3 × 10²¹ V/m² that passed our other checks, our DFT code's and VASP's sizes differed by over a quarter at 17 of 48 sites of Ni and 12 of 44 of Ir, against 4% of all others."], "caution": "Some of these results are doubtful; see the notes after them.", "structure": {"cell": {"a": 8.564, "b": 3.877, "c": 6.121, "beta": 133.35}, "sites": [["Nb", "4i", 0.4224, 0, 0.6425], ["Ni", "2a", 0, 0, 0], ["Rh", "4i", 0.2027, 0, 0.7971]], "relaxed_in": "r²SCAN", "starting_structure": "a calculated one from the Alexandria database"}, "values": {"sites": {"Nb": {"Vzz_1e21_V_per_m2": 1.63, "asymmetry": 0.67, "Vzz_axis": "at 31° to its shortest bond (to Rh)", "isotope": "93Nb", "quadrupole_coupling_size_MHz": 12.6, "highest_NQR_line_MHz": 2.02}, "Ni": {"Vzz_1e21_V_per_m2": -2.43, "asymmetry": 0.9, "isotope": "61Ni", "quadrupole_coupling_size_MHz": 9.53, "highest_NQR_line_MHz": 5.37}, "Rh": {"Vzz_1e21_V_per_m2": 1.38, "asymmetry": 0.84}}}, "ground_state": {"method": "r²SCAN", "program": "our DFT code", "energy_above_hull_meV_per_atom": 81, "magnetic_order": "none"}, "notes_on_the_results": {"notes": ["By Löwdin's projections, Nb's d orbitals hold 4.28 electrons, and dxy + dx²−y² − (dxz + dyz)/2 − dz² is −0.07, with z along the axis of Vzz. These counts move charge from anions to cations, so they compare only between sites with like neighbours, and to about 0.03 electron. A positive imbalance makes Vzz more positive, but uneven p orbitals, which aren't counted, often outweigh it.", "At Ni and Rh, a coarser mesh of k-points may change the gradient by up to a quarter, or by 0.04 × 10²¹ V/m² where it is small.", "Where the asymmetry is near 1, Vzz's sign and axis say little."]}, "run_times": {"this_property": ["Our DFT code, r²SCAN single point with electric field gradients, 2 runs (5 atoms): 21 s (2,592 k-points) and 68 s (5,400 k-points) on 16 vCPUs (Intel Xeon).", "Our DFT code, r²SCAN single point (5 atoms, 1,215 k-points): 44 s on 4 vCPUs (Intel Xeon).", "Together these used 27 vCPU-minutes."]}}